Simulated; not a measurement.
{"film": "amorphous In–Ga–Zn oxide (In:Ga:Zn = 1:4:1)", "defect": "one added H", "method": "Plane-wave PAW DFT in VASP 6.6.1, with the potentials In_d, Ga_d_GW, Zn, O and H, at 450 eV, in a periodic amorphous cell of about 72 metal atoms, made self-consistent at the one k-point (¼, ¼, ¼). Each run begins with a rough one in PBEsol, which in a charged cell gives a BRMIX warning, as it starts from neutral atoms. Every run is a single point at a structure that r²SCAN relaxed in our DFT code, in a cell that a learned potential had quenched. A defect's structure is a minimum from a search about one site. It needn't be the lowest there, nor its charge the stable one. The cell has one defect for about 100 O, and a uniform background cancels any charge. Its O are matched to the perfect film's by the least movement, which also names any vacant site, and a distance from the defect is from the nearest of that site and its H. r²SCAN and LAK are meta-GGAs, and HSE06 is a screened hybrid. A shift is a core electron's binding energy, as XPS sees it, less its element's mean in the perfect cell. An initial-state shift has no hole, and is that of the depth of r²SCAN's 1s level, for the metals too. A shift with the hole comes from the cost in total energy of taking an electron from one atom's O 1s, In 3d, Ga 2p or Zn 2p shell and out of the cell, while the valence electrons relax, without spin, and the atoms and the other core electrons are held. That cost less the 1s level's depth is set against its mean over eight O, or two atoms of that metal, drawn at random from the perfect cell, and the difference is added to the initial-state shift. A defect's cell is aligned with the perfect one on the levels of the half of the atoms that lie furthest from the defect. The atoms described are any hydroxyl's O, the nearest metal to any H on metal and, where electrons are trapped, the nearby metal or pair of metals whose spheres gain most s electrons in r²SCAN. Beside an H, those must also match the metals that hold the electrons in our DFT code. If that leaves no O or no metal, the most changed one is added, which is that within 4 Å whose 1s level the defect moves most, up or down. In, Ga and Zn count as bonded to O within 2.65, 2.35 and 2.5 Å, and to H within 2.45, 2.2 and 2.25, and H to O within 1.3.", "film's_making": "The film is modelled by 8 cubic, periodic and stoichiometric cells of 174 atoms, with no surface and no hydrogen of their own. A learned potential cooled each from a melt, at 10 K/ps from 1,900 to 700 K, at no pressure. r²SCAN relaxed the cells to zero pressure, though a cube keeps a shear stress of about 1 GPa, and aged them: it put a vacancy (neutral, and +2) or a proton at each O, or a hydride beside each metal atom, relaxed, undid that and relaxed again, and kept any form that was over 0.04 eV lower with no O–O or metal–metal bond. A wider search can still find lower ones. A sputtered or ALD film isn't made so, and its structure may differ.", "known_errors": "An initial-state shift can have the wrong sign beside a defect: in our first 450 or so defects, r²SCAN's hole added 0.4 to 1.0 eV at a hydroxyl, and took 0.3 to 1.0 eV from a metal with trapped electrons, 0.2 ± 0.1 from a hydride's metal and 0.1 ± 0.2 from an O beside a vacancy. Beside a charged defect that was alone, with no free carriers, the shifts would be roughly 0.2 eV higher for each positive charge and lower for each negative one, which can be 100% of them, and that isn't added. The few drawn atoms leave the zero of the shifts with a hole unsure by about 0.04 eV, or 8% of a shift of 0.5 eV. In five defects' cells, a cutoff of 600 eV or four k-points moved r²SCAN's shifts by at most 0.01 eV, or 2% of their mean size. Between gases, such shifts were within about 5% of those of PySCF with all electrons, though each metal had only two or three gases. No larger cell was tried, and no second code has repeated a film.", "lab_check": "Against hydroxyls' measured O 1s shifts in eight crystalline hydroxides and oxyhydroxides, r²SCAN's were 14% (0.16 eV) off on average, mostly too small, which passes our bar of 25%. LAK's and HSE06's were 12% off. In amorphous InGaZnO₄, ZnGa₂O₄ and ZnAl₂O₄, seven separations of O 1s from a metal's line, less the same in that metal's own oxide, were 92% (0.23 eV) off in r²SCAN, which misses that bar, though the sources themselves scatter by 0.1 to 0.3 eV. The shifts of metal–metal bonds in GaSe and InSe had the right sign and were 33% too small, but are too few for a test. No shift at a vacancy or a hydride was checked.", "series": "XPS shifts: added H atoms in amorphous In–Ga–Zn oxide (In:Ga:Zn = 1:4:1)", "cell": {"name": "cell 3, site 72", "atoms_with_no_defect": "In12 Ga48 Zn12 O102", "side_Å": 12.95, "film's_density_g/cm³": 5.53}, "charge": "+1", "hydrogen_is": "a hydroxyl", "atoms_within_4_Å_of_the_defect_or_described_below,_by_their_numbers_in_this_cell,_xyz_in_Å": "H 174: 0.00 0.00 0.00; O 133: 0.10 0.25 0.95; O 152: -0.44 -0.92 -1.62; Ga 13: -1.78 -0.35 1.59; Zn 71: 0.92 -2.11 -1.09; In 8: -0.23 2.40 1.05; O 121: 1.66 -2.08 0.62; In 7: 2.35 -0.28 1.52; O 98: -2.34 1.34 0.80; O 72: -1.22 -2.23 1.28; O 145: -0.40 2.76 -0.93; O 158: 3.04 1.07 -0.02; Zn 66: 0.65 -0.27 -3.28; Zn 67: -3.08 0.98 -0.95; O 154: 1.63 1.32 -2.64; O 110: 2.42 -1.17 -2.17; Ga 19: -1.84 -2.01 -2.15; Ga 47: 0.35 -2.88 2.02; Ga 43: 3.13 0.54 -1.79; O 114: -1.35 -0.27 3.38; O 172: 1.74 2.95 1.44; O 155: -3.43 -1.09 0.99; Ga 15: 0.97 2.94 -2.12; O 87: 1.45 -1.80 3.12; O 80: -3.12 -0.68 -2.33; O 109: 2.04 0.79 3.30", "atoms": [{"line": "O 1s of atom 133", "is": "a hydroxyl's O", "neighbours_(and_how_many_O_each_metal_has)": "Ga at 2.08 Å (5 O), In at 2.18 Å (5 O), In at 2.38 Å (6 O); H at 0.989 Å", "from_the_defect_Å": 0.99, "in_the_perfect_film": "Ga at 1.91 Å (5 O), In at 2.06 Å (5 O), In at 2.16 Å (6 O)", "moved_from_there_Å": 0.32, "initial-state_shift_in_r²SCAN_eV": 1.22, "of_which_the_change_from_the_perfect_film_eV": 1.77, "shift_with_the_hole_eV": {"r²SCAN": 1.61, "LAK": 1.74, "HSE06": 1.64}}, {"line": "In 3d of atom 8", "is": "the most changed metal within 4 Å", "neighbours": "O at 2.01, 2.05, 2.09, 2.18 and 2.37 Å; nearest metal Ga at 3.20 Å", "from_the_defect_Å": 2.63, "in_the_perfect_film": "O at 2.03, 2.06, 2.08, 2.11 and 2.36 Å; nearest metal Ga at 3.05 Å", "moved_from_there_Å": 0.13, "initial-state_shift_in_r²SCAN_eV": 0.13, "of_which_the_change_from_the_perfect_film_eV": 0.57, "shift_with_the_hole_eV": {"r²SCAN": 0.13, "LAK": 0.14, "HSE06": 0.15}}], "other_atoms_within_4_Å": {"columns": "the atom (and its neighbours), its distance from the defect in Å, its initial-state shift in r²SCAN, and the change in that from the perfect film, in eV", "rows": ["O 152 (GaZn2) 1.92 -0.04 0.32", "Ga 13 (5 O) 2.42 0.44 0.47", "Zn 71 (4 O) 2.54 0.05 0.20", "O 121 (In2GaZn) 2.73 0.15 0.17", "In 7 (6 O) 2.81 0.35 0.42", "O 98 (In2GaZn) 2.81 0.32 0.29", "O 72 (Ga3) 2.84 0.26 0.13", "O 145 (InGa2) 2.94 -0.24 0.19", "O 158 (InGa2) 3.22 0.39 0.19", "Zn 66 (5 O) 3.36 0.19 0.15", "Zn 67 (4 O) 3.37 0.41 0.13", "O 154 (Ga2Zn) 3.37 0.20 0.11", "O 110 (Ga2Zn2) 3.45 0.52 0.16", "Ga 19 (4 O) 3.47 0.08 0.14", "Ga 47 (5 O) 3.53 -0.02 0.15", "Ga 43 (4 O) 3.64 0.51 0.11", "O 114 (Ga2Zn) 3.65 0.35 0.42", "O 172 (InGa2) 3.72 -0.17 0.18", "O 155 (InGa2) 3.73 0.26 0.14", "Ga 15 (4 O) 3.75 0.05 0.09", "O 87 (InGaZn2) 3.88 -0.13 0.24", "O 80 (Ga3Zn) 3.95 0.43 0.07", "O 109 (InGaZn) 3.96 0.08 0.35"]}, "initial-state_shifts_in_r²SCAN_of_the_cell's_101_O_other_than_a_hydroxyl's": {"mean_change_from_the_perfect_film_of_the_14_within_4_Å_eV": 0.21, "greatest_eV": {"here": 0.75, "at_the_same_sites_in_the_perfect_film": 0.74}, "number_over_+0.8_eV": {"here": 0, "at_the_same_sites_in_the_perfect_film": 0}}, "rough_addition_to_the_shifts_beside_the_defect_if_it_were_alone,_with_no_background_or_free_carriers,_as_a_point_charge_in_the_film's_calculated_static_permittivity_eV": 0.22, "mean_seconds_for_one_hole_on_16_vCPUs,_with_the_last_two_starting_from_r²SCAN's_orbitals": {"the start in PBEsol": 278, "r²SCAN": 462, "LAK": 449, "HSE06": 3074}, "run_times": ["r²SCAN ground state, with core levels and field gradients, in VASP, 2 runs (174 to 175 atoms): 458 to 761 s each on 16 vCPUs (AMD EPYC).", "single points with a core hole in r²SCAN, then LAK, then HSE06, in VASP, 2 runs (175 atoms): 4,140 to 4,390 s each on 16 vCPUs (AMD EPYC, Intel Xeon).", "LAK ground state, with core levels and field gradients, in VASP (175 atoms): 718 s on 16 vCPUs (AMD EPYC).", "HSE06 ground state, with core levels and field gradients, in VASP (175 atoms): 3,316 s on 16 vCPUs (AMD EPYC)."]}